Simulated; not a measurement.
{"series": "Exchange of F in RuF6 with a co-reactant, in the gas", "what_changes": "the co-reactant", "about": "These values are gathered from the members' own records, and the series may have further members that aren't given here. A pair of members is compared in the methods that have both. The methods disagree on it if two put it in opposite orders, each by more than any stated margin, and it's otherwise too close to tell if one is within that margin. Signs are counted likewise. A percentage is null where the mean size is within the margin. Agreement between methods doesn't show that they're right.", "quantities": [{"quantity": "the reaction's enthalpy at 298 K, in kJ/mol", "methods_and_checks": ["Single points, in Gaussian bases, on PBE0-D3(BJ) structures, with shared vibrational and spin–orbit terms. CCSD(T) is in a triple-zeta basis, with MP2's correction to quadruple zeta. A member may never have been made. The check that follows covers only the members that are marked as within it. On 30 measured exchange enthalpies (nearly all the mean, per ligand, of replacing all of a centre's halides, methyls or hydrides with HF or water), ωB97M-V is off by a mean of 5 kJ/mol (11%), and passes the marks that were set beforehand."], "members": [{"member": "H2, which leaves H on the centre and gives H–F", "note": "By the learned potential, RuHF5 has a rearranged form, with 1 F–H bond formed and 1 Ru–H bond broken, that is about 272 kJ/mol lower. The values are for the intact form.", "ωB97M-V": -56.7, "PBE0-D3(BJ)": -41.3, "r²SCAN-D4": 11.3, "ωB97M(2)": -26.1, "CCSD(T)": -70.3}, {"member": "SiH4, which leaves H on the centre and gives SiH3–F", "note": "By the learned potential, RuHF5 has a rearranged form, with 1 F–H bond formed and 1 Ru–H bond broken, that is about 272 kJ/mol lower. The values are for the intact form.", "ωB97M-V": -166.8, "PBE0-D3(BJ)": -141.4, "r²SCAN-D4": -102.9, "ωB97M(2)": -135.5, "CCSD(T)": -181.8}, {"member": "NH3, which leaves NH2 on the centre and gives H–F", "note": "Without the double hybrid the functionals' values of the reaction energy still span 57 kJ/mol, and no CCSD(T) decides between them. In ωB97M-V, RuF5(NH2) is a mixture of spins (⟨S²⟩ is 2.87, against 2.00 for a pure triplet), and its energy isn't corrected for that. Its own record has more doubts.", "ωB97M-V": -143.7, "PBE0-D3(BJ)": -131.9, "r²SCAN-D4": -87.1, "ωB97M(2)": -108.0}], "agreement": {"margin": 4.0, "all methods": {"on_each_member's_sign": {"agree": 2, "disagree": 1}, "on_each_pair's_order": {"agree": 3, "disagree": 0}}, "PBE0-D3(BJ) against ωB97M-V": {"on_each_member's_sign": {"agree": 3, "disagree": 0}, "on_each_pair's_order": {"agree": 3, "disagree": 0}, "mean_difference": 17.5, "mean_absolute_difference_as_percent_of_the_mean_size": 14.3, "mean_absolute_difference_in_changes_between_members_as_percent_of_their_mean_size": 12.4}, "r²SCAN-D4 against ωB97M-V": {"on_each_member's_sign": {"agree": 2, "disagree": 1}, "on_each_pair's_order": {"agree": 3, "disagree": 0}, "mean_difference": 62.8, "mean_absolute_difference_as_percent_of_the_mean_size": 51.3, "mean_absolute_difference_in_changes_between_members_as_percent_of_their_mean_size": 10.4}, "ωB97M(2) against ωB97M-V": {"on_each_member's_sign": {"agree": 3, "disagree": 0}, "on_each_pair's_order": {"agree": 3, "disagree": 0}, "mean_difference": 32.5, "mean_absolute_difference_as_percent_of_the_mean_size": 26.6, "mean_absolute_difference_in_changes_between_members_as_percent_of_their_mean_size": 4.6}, "CCSD(T) against ωB97M-V": {"on_each_member's_sign": {"agree": 2, "disagree": 0}, "on_each_pair's_order": {"agree": 1, "disagree": 0}, "mean_difference": -14.3, "mean_absolute_difference_as_percent_of_the_mean_size": 12.8, "mean_absolute_difference_in_changes_between_members_as_percent_of_their_mean_size": 1.3}}}]}